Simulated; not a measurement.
{"film": "amorphous In₂O₃", "defect": "an oxygen vacancy", "series": "Oxygen vacancies in amorphous In₂O₃, from site to site", "method": "Plane-wave PAW DFT in our DFT code, at the one k-point (¼, ¼, ¼) and at the film's own fixed lattice. r²SCAN found the structures, with the middle of a smooth cutoff at 330 eV in the searches and then at 540 eV. HSE06, DD-PBE0 and HISS are single points at those structures, at 510 eV. DD-PBE0 has 1/ε∞ = 0.243 of exact exchange, by the film's calculated ε∞, and HISS is a double range-separated hybrid. An even number of electrons was relaxed without spin, and then tested for a lower magnetic state in r²SCAN, but in the hybrids only at saddles with a narrow gap. \"HSE06, relaxed\" is no single point, but has each structure converged again in HSE06. At each charge DFT relaxed starting structures about the site, and for a full shell that stayed there a learned potential proposed more. The lowest form at the site was taken, which needn't be the lowest in the cell. Where hops were searched, it then settled, step by step, into any lower minimum that it reaches with its electrons kept, either over less than 0.2 eV or, if that minimum is no hop away, by a way no higher than its lowest hop. Values are for the settled form unless they say otherwise. A vacancy lies at that O site of the perfect film which is left over when all O are matched to those by the least movement, so it can move while trapped electrons stay on some of the same metals. An ionised one often settles at another site, and its main level then includes that move. Annealing, which wasn't done, would let an ionised one find lower sites and the glass close up further about it, and so raise its levels. A formation energy has the Fermi level at the conduction edge, counts O from ½O₂ and H from ½H₂ at rest, and has Kumagai and Oba's correction for a charge's images. A level (q/q′) is the Fermi level at which those charges tie. Levels are counted from the same method's conduction edge in the perfect cell, with its atoms at rest, so a negative one is in the gap and a positive one in the band. That edge is at Γ, from a 2×2×2 mesh. Electrons that spread over more than a quarter of the atoms are the band's, and give no value. Atoms' shares and charges, lengths and harmonic wavenumbers are r²SCAN's. A free energy adds the ideal gas and three modes for each atom that comes or goes, and no other change in the film's vibrations or edges. To see whether the glass itself had relaxed, each full shell's form was undone, with any missing O put back in the best of up to 25 holes. A form one hop away wasn't, and may include such a gain. It's the end of one of the lowest few hops, and others may end lower. In, Ga and Zn count as bonded to O within 2.65, 2.35 and 2.5 Å, and to H within 2.45, 2.2 and 2.25. A bond to O is broken or made if it passes that by 0.15 Å on both sides. Coordinates are in Å from the O, the vacant site, the H or the middle of two H.", "film's_making": "The film is modelled by 7 cubic, periodic and stoichiometric cells of 180 atoms, with no surface and no hydrogen of their own. A learned potential cooled each from a melt, at 30 K/ps from 1,900 to 700 K, at no pressure. Most compositions were cooled more slowly, but those like this one then tend to crystallise. 5 more of this film's cells were dropped for beginning to crystallise. r²SCAN relaxed the cells to zero pressure, though a cube keeps a shear stress of about 1 GPa, and aged them: it put a vacancy (neutral, and +2) or a proton at each O, or a hydride beside each metal atom, relaxed, undid that and relaxed again, and kept any form that was over 0.04 eV lower with no O–O or metal–metal bond. A wider search can still find lower ones. A sputtered or ALD film isn't made so, and its structure may differ.", "known_errors": "At 34 sites r²SCAN's search was repeated with twice the effort and another seed. Of their 60 forms, 49 kept their energy within 0.05 eV. Seven came out lower, by up to 0.4 eV (about 30% of r²SCAN's gap), and four higher, by up to 0.75. Forms in five compositions were relaxed again in cells eight times as large, in r²SCAN at the lower cutoff and with no new search. Some bare vacancies then gave their electrons to the band, and fell by 0.4 to 1.5 eV (30% of r²SCAN's gap or more), so the small cell can hold forms that a film wouldn't. They were all three neutral ones whose filled level lay within 0.3 eV of the conduction edge, three of 13 from there to 0.7, and seven of nine at +1 within 0.6, but none of 13 deeper forms. With electrons kept at the defect, 39 levels moved by 0.05 eV (root mean square; 4% of that gap), and 81 formation energies by 0.06, but 20 others, in which more than five atoms move over 0.5 Å, by 0.18 (15%). At the same structures, 16 r²SCAN levels differed in VASP by 0.04 eV, and 40 formation energies by 0.07 (root mean squares; 3 and 5% of the gap). From each method's conduction edge, 29 levels lay on average 0.57 eV higher in r²SCAN than in the RPA with G₀W₀'s edge, and 0.40 higher in HSE06 (19 and 14% of G₀W₀'s gap). DD-PBE0's and HISS's differed from the RPA's by 2 and 5% of it (root mean squares), though their gaps are 17% wider. Where the ionised vacancy barely stays at its site, how far it settles depends on the search. ", "lab_check": "We found no measured thermodynamic level or formation energy of this defect in an amorphous film, so those and their trends with composition are unchecked. In crystalline ZnO, each method makes the vacancy deep, with no stable +1 charge, as is observed. Its filled level's depth there was 32% (1.0 eV) less than its absorption peak's energy in HSE06, which misses our bar of 0.8 eV, and 9 to 11% less in DD-PBE0 and HISS. With no bar set, 53 neutral vacancies' filled levels in amorphous InGaZnO₄ were compared with the mean optical depths of states in two sorts of transistor, which were put down to vacancies only by comparison with DFT. On average HSE06's were 17 and 31% too shallow, DD-PBE0's 36 and 13% too deep, and HISS's within 15%. HSE06's gap of amorphous InGaZnO₄ is 21% under measured ones, and DD-PBE0's and HISS's are 8 to 9% over.", "cell": {"atoms": "In72 O108", "side_Å": 13.46, "film's_density_g/cm³": 6.77}, "site": "cell 3, site 165 (In3), an O that was chosen at random, apart from its cell's others", "that_O_in_the_perfect_film": {"its_metals_(and_how_many_O_each_has)": "In at 2.09 Å (5 O), In at 2.12 Å (5 O), In at 2.21 Å (6 O)", "Bader_charge_e": -1.28, "electron's_potential_energy_over_the_mean_at_O_eV": 0.26, "atoms_within_3.5_Å_xyz": "O 0.00 0.00 0.00; In 1.10 0.68 1.64; In 0.55 -1.49 -1.40; In -1.13 1.89 -0.15; O 0.13 2.64 1.48; O 2.29 -0.58 -2.00; O -2.80 1.00 0.97; O 2.65 1.59 0.54; O -2.09 -2.01 1.24; O 0.42 2.83 -1.38; O -0.50 0.57 3.13; O -2.35 1.43 -1.96; O 1.77 -2.96 -0.28"}, "cell's_gap_eV": {"r²SCAN": 0.95, "HSE06": 1.92, "DD-PBE0": 2.54, "HISS": 2.86, "HSE06, relaxed": 2.01}, "calculated_static_permittivity_in_the_correction": 15.9, "charges": [{"charge": "+2", "starting_structures": "27, of which 2 went to another place or bonding", "film's_change": {"furthest_move": "In by 1.05 Å", "move_over_0.5_Å": "3 In and 4 O", "bonds_broken": "4 In–O", "bonds_made": "6 In–O"}, "atoms_within_3.5_Å_xyz": "In -1.30 2.09 -0.18; O 1.94 -0.42 -1.80; In 1.42 1.21 2.17; O 0.05 2.66 1.35; O 0.31 2.66 -1.46; O -2.73 0.98 0.94; O -2.03 -1.94 1.20; O 2.59 1.63 0.42; In 0.91 -2.14 -2.15; O -0.45 0.66 3.13; O -2.35 1.35 -1.98", "formation_energy_eV": {"r²SCAN": 1.55, "HSE06": 1.53, "DD-PBE0": 2.09, "HISS": 2.39, "HSE06, relaxed": 1.6}, "of_which_the_images'_correction_in_r²SCAN_eV": 0.2}, {"charge": "+1", "starting_structures": "5, of which 5 gave electrons to the conduction band", "no_form": "r²SCAN found none here, and the hybrids weren't tried."}, {"charge": "0", "starting_structures": "28, of which 7 gave electrons to the conduction band", "trapped_electrons": {"of_the_highest_filled_level": "In with 4 O has 24% (and gains 0.63 e), In with 5 O has 4% (and gains 0.16 e)", "closest_of_those_metals": "In–In at 3.12 Å, against 3.11 in the perfect film"}, "film's_change": {"furthest_move": "In by 1.01 Å", "move_over_0.5_Å": "2 In and 3 O", "bonds_broken": "3 In–O", "bonds_made": "4 In–O"}, "atoms_within_3.5_Å_xyz": "In 1.02 0.57 1.52; In -1.20 2.06 -0.08; O 1.94 -0.38 -1.76; O -2.07 -1.93 1.23; O -2.77 1.02 0.98; O 0.11 2.71 1.53; O 0.38 2.80 -1.32; In 0.92 -2.12 -2.12; O 2.62 1.65 0.52; O -0.56 0.63 3.14; O -2.31 1.38 -1.94", "trapped_electrons'_Kohn–Sham_level_eV": {"r²SCAN": 0.21, "HSE06": -0.03, "DD-PBE0": -0.56, "HISS": -0.19}, "formation_energy_eV": {"r²SCAN": 2.71, "HSE06": 2.6, "DD-PBE0": 2.65, "HISS": 3.18}}], "level_(+2/0)_from_the_conduction_edge_eV": {"r²SCAN": 0.58, "HSE06": 0.54, "DD-PBE0": 0.28, "HISS": 0.39}, "stable_charge_at_the_conduction_edge,_before_any_hop": {"r²SCAN": "+2", "HSE06": "+2", "DD-PBE0": "+2", "HISS": "+2"}, "those_methods_agree_on_it": true, "notes": ["At charge +2, the film doesn't go back once the defect is undone, but in r²SCAN stays 0.17 eV over where it began.", "At charge 0, in r²SCAN, HSE06 and HISS, the highest filled level lies over the conduction edge or within 0.3 eV of it, so in a larger cell the band may take its electrons.", "At charge 0, relaxing in HSE06 led to another structure, with a move of 0.7 Å, so that has no value.", "At charge 0, r²SCAN's search found a way under 0.2 eV high on which it gives electrons to the conduction band.", "At charge 0, the film doesn't go back once the defect is undone, but in r²SCAN stays 0.17 eV over where it began."], "note_on_the_runs": "A run of rough relaxations has up to four, with the time of all and the steps of the longest.", "run_times": ["rough r²SCAN relaxations of a search, in our DFT code, 33 runs (179 to 180 atoms): 66 to 907 s each on 8 vCPUs (AMD EPYC, Intel Xeon).", "relaxations with a learned potential, and not DFT, 2 runs (179 atoms): 6 s each on one shared H100.", "r²SCAN relaxation and single point, in our DFT code, 4 runs (179 to 180 atoms): 264 to 713 s each on 8 vCPUs (AMD EPYC).", "single points in HSE06, DD-PBE0, HISS, with the search for lower states, in our DFT code, 3 runs (179 to 180 atoms): 42 to 53 s each on one H200.", "HSE06 relaxation and single point, in our DFT code, 3 runs (179 to 180 atoms): 25 to 34 s each on one H200.", "rough r²SCAN relaxations of a search, in our DFT code, 2 runs (179 atoms): 327 to 422 s each on 4 vCPUs (AMD EPYC).", "the molecule O₂ in each method, in our DFT code (2 atoms): 53 s on one H200.", "r²SCAN force constants by finite differences, in our DFT code (180 atoms): 371 s on 8 vCPUs (AMD EPYC).", "r²SCAN relaxation and single point, in our DFT code (180 atoms): 14 s on one H200.", "single points in r²SCAN, HSE06, DD-PBE0, HISS, with the search for lower states, in our DFT code (180 atoms): 130 s on one H200.", "single points in HSE06, with the search for lower states, in our DFT code (180 atoms): 45 s on one H200."]}